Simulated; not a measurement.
{"formula": "Be2Si2As3P", "space_group": "C2", "property": "doping limits", "method": {"name": "r²SCAN supercells of the charged native defects, at one k-point, corrected for their size, and set against HSE06's band edges", "program": "VASP 6.6.1, with our DFT code for the band edges and the permittivity, and pydefect 0.10.1 for the correction", "known_error": "Where two crystals' limits differed by 0.75 eV or more, the one with the lower value had reached the higher measured carrier density in 26 of 26 p-type pairs, mostly against three oxides, and 36 of 47 n-type ones, and in wide gaps the limits can be too hopeful by 0.7 eV or more."}, "notes": ["The limits are from vacancies of Be, Si, As and P; interstitial Be, Si, As and P; the antisites P on Be, P on Si, As on Be, As on Si, Be on P, Be on As, Si on Be, Be on Si, Si on P and Si on As. Net charges are in brackets, with any spin. With its electrons paired, each is taken at its usual charges, or, if it has none, at growing charges of both signs, up to one that is too great for it, and beyond 4 only as far as its ions' full charges lead. Unpaired electrons are tried where one of those states has a level for them. A listed state needn't be the defect's stable one anywhere in the gap, and at a high charge may include carriers that the host traps beside it. The supercell has 48 atoms, and its images lie 9.9 Å apart. There, at one mean-value k-point, away from Γ, VASP relaxed 121 defect structures with PBEsol, and then, with r²SCAN, each defect's best at each charge that it held. A relaxation stops, often at its first step in the second functional, once it is predicted to gain under 4 meV more in the first or 8 meV in the second, and that gain is counted. One that runs out of steps may have up to 50 meV left. The size correction (after Kumagai and Oba) uses a static permittivity of 10.3 to 10.7 by axis.", "A limit is the Fermi level at which the first of these native defects costs nothing, and says nothing of whether a dopant dissolves or is shallow.", "The remaining notes are on the crystal's structure and ground state.", "The gap in r²SCAN is typically 20 to 30% too narrow, by our tests."], "structure": {"cell": {"a": 11.766, "b": 5.283, "c": 5.275, "beta": 116.52}, "sites": [["Be", "4c", 0.1219, 0, 0.8638], ["Si", "4c", 0.1232, 0.5138, 0.379], ["As", "2a", 0, 0.2419, 0], ["As", "4c", 0.25, 0.2577, 0.7682], ["P", "2b", 0, 0.7697, 0.5]], "relaxed_in": "r²SCAN", "starting_structure": "a calculated one from the Open Quantum Materials Database"}, "values": {"host_band_gap_eV": 1.6, "p_type_limit_above_valence_band_eV": -0.28, "n_type_limit_below_conduction_band_eV": 0.01, "growth_for_these_limits": "the best for each doping"}, "ground_state": {"method": "r²SCAN", "program": "our DFT code", "energy_above_hull_meV_per_atom": 4, "magnetic_order": "none"}, "notes_on_the_results": {"notes": ["Aligned by the mean electrostatic potential, HSE06's valence-band top lies 0.26 eV below r²SCAN's, and its conduction-band bottom 0.09 eV above r²SCAN's, whose gap is 1.25 eV with the supercell's settings. The chemical potentials are bounded by the crystal's competing phases, calculated in our DFT code with r²SCAN at 0 K. Any lower form of its own formula is ignored. These energies put the crystal 4 meV per atom above its competing phases of other formulas, which is within the functional's error, so it is taken as level with them, which narrows the chemical potentials' range or fixes them.", "p-type limit: −0.28 eV, counted from the valence-band top into the gap, and so inside the band. Only with the Fermi level there would Si on Be (2+) cost nothing. By HSE06's edges that is too near the edge to tell whether p-type doping is hindered. This is with chemical potentials, counted from the elements at 0 K, of −0.16 eV for Be, −0.47 eV for Si, −0.28 eV for As and −0.59 eV for P, in equilibrium with solid BeSiAs₂ from the Materials Project, solid BeSiP₂ from the Materials Project, solid BeAs₂ (structure by analogy) and solid Be₃P₂ (structure by analogy). The limit depends on how stable solid BeAs₂ and solid Be₃P₂ really are, for which only a predicted structure was used.", "In that growth, with the Fermi level at the valence-band top, the formation energies, in the order in which the donors would pin it, are 0.57 eV for Si on Be (2+), 0.31 eV for As on Si (+), 0.47 eV for P on Si (+), 1.28 eV for interstitial Be (2+), 2.04 eV for As on Be (3+), 2.26 eV for P on Be (3+), 2.01 eV for As on Be (2+, spin 1/2), 2.44 eV for P on Be (2+, spin 1/2), 4.31 eV for interstitial As (3+), 5.76 eV for interstitial Si (4+), 4.47 eV for interstitial P (3+), 4.97 eV for interstitial Si (3+, spin 1/2), 3.46 eV for interstitial Si (2+), 2.00 eV for the P vacancy (+), 4.02 eV for interstitial As (2+, spin 1/2), 4.04 eV for interstitial P (2+, spin 1/2), 2.21 eV for the As vacancy (+), 2.46 eV for As on Be (+), 2.50 eV for Be on As (+), 2.67 eV for Be on P (+), 3.05 eV for P on Be (+), 3.60 eV for interstitial P (+), 3.70 eV for interstitial As (+) and 4.67 eV for interstitial Si (+, spin 1/2). Where a defect costs more at a greater charge, by these energies it never takes that charge with the Fermi level in the gap. Si on Be (2+) has 1 P at 2.28 Å and 3 As at 2.35 Å, where Be had 1 P at 2.18 Å and 3 As at 2.25 Å.", "n-type limit: 0.01 eV, counted from the conduction-band bottom into the gap. With the Fermi level there, Be on Si (2−) costs nothing. By HSE06's edges that is too near the edge to tell whether n-type doping is hindered. This is with chemical potentials, counted from the elements at 0 K, of −0.85 eV for Be, −0.16 eV for Si, −0.09 eV for As and −0.41 eV for P, in equilibrium with solid BeSiAs₂ from the Materials Project, solid BeSiP₂ from the Materials Project, solid SiAs (structure by analogy) and solid SiAs₂ from the Materials Project. The limit depends on how stable solid SiAs really is, for which only a predicted structure was used.", "In that growth, with the Fermi level at the conduction-band bottom, the formation energies, in the order in which the acceptors would pin it, are −0.02 eV for Be on Si (2−), 0.35 eV for the Be vacancy (2−), 3.00 eV for the Si vacancy (4−), 2.46 eV for the Si vacancy (3−, spin 1/2), 0.84 eV for Si on As (−), 0.88 eV for Si on P (−), 1.22 eV for the Be vacancy (−, spin 1/2), 4.74 eV for Be on P (3−), 4.77 eV for Be on As (3−), 4.85 eV for the As vacancy (3−), 3.70 eV for Be on As (2−, spin 1/2), 3.84 eV for Be on P (2−, spin 1/2), 3.86 eV for the As vacancy (2−, spin 1/2), 6.04 eV for interstitial P (3−), 6.32 eV for interstitial As (3−), 5.39 eV for interstitial P (2−, spin 1/2), 2.89 eV for the As vacancy (−), 2.97 eV for the P vacancy (−), 3.47 eV for Be on As (−), 3.54 eV for interstitial P (−), 3.66 eV for Be on P (−) and 3.87 eV for interstitial As (−). Where a defect costs more at a greater charge, by these energies it never takes that charge with the Fermi level in the gap. Be on Si (2−) has 1 P at 2.18 Å and 3 As at 2.25 Å, where Si had 1 P at 2.27 Å and 3 As at 2.35 Å.", "The P vacancy (3+), the P vacancy (2+), the As vacancy (3+), the As vacancy (2+), Be on P (3+), Be on P (2+), Be on As (3+) and Be on As (2+) are left out, since each doesn't hold that charge here, and takes electrons from the valence band or from distant atoms. The P vacancy (3−), the P vacancy (2−) and interstitial As (2−) are left out, since each doesn't hold that charge here, and gives electrons to the conduction band or to distant atoms. Whether a defect holds a charge was tested only in PBEsol or r²SCAN, so a state that is left out might be held with the Fermi level between r²SCAN's band edge and HSE06's. Both limits lie beyond r²SCAN's own band edges, so such a state could pin the Fermi level sooner. A hole or an electron in a wide orbital that is made of a band's own states is taken to move with that band's edge from r²SCAN to HSE06. The formation energies above include that change, which is 0.52 eV for interstitial Si (4+), 0.26 eV for interstitial Si (3+, spin 1/2), 0.09 eV for interstitial Si (+, spin 1/2), 0.18 eV for the As vacancy (3−), 0.09 eV for the As vacancy (2−, spin 1/2), 0.26 eV for the Be vacancy (−, spin 1/2), 0.18 eV for interstitial As (3−) and 0.18 eV for Be on As (3−)."]}, "run_times": {"this_property": ["Our DFT code, r²SCAN single point (8 atoms, 60 k-points): 9 s on 4 vCPUs (AMD EPYC).", "Our DFT code, HSE06 single point with band energies, 2 runs (8 atoms, 5×5×5 k-mesh, bands at 1 k-point): 63 to 67 s each on 16 vCPUs (AMD EPYC).", "Our DFT code, r²SCAN single point with band energies (8 atoms, 128 k-points, bands at 4 k-points): 13 s on 4 vCPUs (AMD EPYC).", "Our DFT code, r²SCAN DFPT Γ-point phonons, permittivity and Born charges with their ground state (8 atoms, 147 k-points, 9×9×9 k-mesh for the density and further k-points of its own for the field's response): 96 s on 16 vCPUs (AMD EPYC).", "pydefect, finite-size charge corrections, 167 runs: 2 to 4 s each on 4 vCPUs, summing to 6.3 min.", "Its runs, timed or not, include those on the perfect crystal, and any on an element, but not those behind its hull of competing phases."]}}